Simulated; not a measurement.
{"formula": "C4H5AgN2", "space_group": "P2_1/c", "property": "Seebeck coefficient against doping and temperature", "of": {"carriers": "holes"}, "method": {"name": "Boltzmann equation at a constant relaxation time, on r²SCAN's bands with spin–orbit coupling and without rVV10", "program": "The DFT code and BoltzTraP2 26.3.1", "known_error": "In our only tests with gaps over 1 eV in r²SCAN, on three oxides and TiCoSb, whose gaps reach 2.2 eV, it fell short of all 14 measured coefficients, typically by a third. Our checks add no k-points between the lines that a note describes, so a value can occasionally be off by several times what they show, above all where many bands cross near an edge, as in a supercell."}, "notes": ["Each mass is that of one parabolic band with as many holes and the same conductivity or Seebeck coefficient.", "The values without an axis are for grains of all orientations side by side. In so low a symmetry the axes are the conductivity's principal ones, which are found anew at each doping and temperature.", "While one sign of carrier conducts, the coefficient depends on how the relaxation time changes with energy, and not on its length. The second set of values has scattering in proportion to the density of states, which in doped crystals missed measurements by more, nearly always falling short, and sometimes had the wrong sign.", "The highest power factor is sought among the dopings of 10¹⁷ to 10²¹ per cm³ that give the coefficient the carriers' own sign, and leave the Fermi level within 0.5 eV of the gap.", "Doping only moves the Fermi level in the static crystal's bands, which is crude at 10²¹ per cm³. Phonon drag and polarons are left out, and whether the crystal can be so doped or so heated isn't calculated.", "The remaining notes are on the crystal's structure and ground state.", "The gap in r²SCAN+rVV10 is typically 20 to 30% too narrow, by our tests."], "structure": {"cell": {"a": 7.372, "b": 5.81, "c": 12.807, "beta": 121.6}, "sites": [["Ag", "2a", 0, 0, 0], ["Ag", "2b", 0.5, 0, 0], ["C", "4e", 0.1565, 0.0655, 0.2717], ["C", "4e", 0.2646, 0.5464, 0.8818], ["C", "4e", 0.2666, 0.7368, 0.2443], ["C", "4e", 0.308, 0.5442, 0.1842], ["N", "4e", 0.1581, 0.5724, 0.685], ["N", "4e", 0.3353, 0.746, 0.3643], ["H", "4e", 0.0805, 0.2317, 0.2492], ["H", "4e", 0.1595, 0.4795, 0.1054], ["H", "4e", 0.2975, 0.4918, 0.9704], ["H", "4e", 0.3848, 0.0973, 0.7482], ["H", "4e", 0.4125, 0.598, 0.1517]], "relaxed_in": "r²SCAN+rVV10", "starting_structure": "a measured one from the Crystallography Open Database"}, "values": {"net_doping_per_cm3": [1e+18, 1e+19, 1e+20, 1e+21], "seebeck_coefficient_microvolt_per_K": {"300 K": [664, 466, 275, 106], "600 K": [741, 543, 345, 150], "900 K": [772, 573, 375, 176]}, "seebeck_coefficient_with_scattering_by_density_of_states_microvolt_per_K": {"300 K": [558, 361, 178, 65], "600 K": [680, 482, 287, 113], "900 K": [736, 537, 340, 152]}, "seebeck_coefficient_by_axis_microvolt_per_K": {"best conducting": {"300 K": [666, 468, 276, 100], "600 K": [738, 540, 342, 146], "900 K": [768, 569, 371, 172]}, "second": {"300 K": [635, 437, 248, 117], "600 K": [741, 543, 347, 164], "900 K": [783, 585, 387, 189]}, "third": {"300 K": [710, 513, 323, 110], "600 K": [753, 554, 354, 146], "900 K": [768, 570, 371, 170]}}, "conductivity_over_relaxation_time_1e18_per_ohm_m_s": {"300 K": [0.0094, 0.094, 0.9, 7.0], "600 K": [0.0064, 0.064, 0.62, 5.4], "900 K": [0.0048, 0.048, 0.47, 4.2]}, "conductivity_over_relaxation_time_by_axis_1e18_per_ohm_m_s": {"best conducting": {"300 K": [0.017, 0.17, 1.6, 13], "600 K": [0.011, 0.11, 1.1, 9.4], "900 K": [0.0084, 0.084, 0.83, 7.3]}, "second": {"300 K": [0.0075, 0.074, 0.68, 4.7], "600 K": [0.0044, 0.044, 0.43, 3.8], "900 K": [0.0034, 0.034, 0.34, 3.1]}, "third": {"300 K": [0.0038, 0.038, 0.37, 3.7], "600 K": [0.0033, 0.033, 0.33, 2.8], "900 K": [0.0025, 0.025, 0.25, 2.2]}}, "fermi_level_below_the_valence_band_top_eV": {"300 K": [-0.13, -0.07, -0.01, 0.08], "600 K": [-0.33, -0.21, -0.09, 0.05], "900 K": [-0.55, -0.37, -0.19, 0.0]}, "conductivity_mass_in_electron_masses": {"300 K": [3.0, 3.0, 3.1, 4.0], "600 K": [4.4, 4.4, 4.5, 5.2], "900 K": [5.9, 5.9, 6.0, 6.7]}, "seebeck_mass_in_electron_masses": {"300 K": [3.7, 3.8, 3.9, 3.8], "600 K": [3.4, 3.4, 3.4, 3.1], "900 K": [2.9, 2.9, 2.8, 2.6]}, "highest_power_factor_over_relaxation_time_1e10_W_per_m_K2_s": {"300 K": 9.4, "600 K": 13, "900 K": 13}, "doping_at_that_power_factor_per_cm3": {"300 K": 4e+20, "600 K": 6e+20, "900 K": 8e+20}, "seebeck_coefficient_at_that_power_factor_microvolt_per_K": {"300 K": 162, "600 K": 189, "900 K": 196}, "gap_of_these_bands_eV": 3.76}, "ground_state": {"method": "r²SCAN+rVV10", "program": "dft", "energy_above_hull_meV_per_atom": 194, "magnetic_order": "none"}, "notes_on_the_results": {"notes": ["The bands have a gap of 3.76 eV, against a gap of 3.78 eV without spin–orbit coupling.", "Within 0.3 eV of their top, the valence bands have maxima at Γ (one valley), at the zone-boundary point k = (0.5, 0, −0.5) (one valley, 0.06 eV lower) and at the zone-boundary point k = (0.5, 0.5, 0) (one valley, 0.19 eV lower). Here k is in the reciprocal axes of the conventional cell. Valleys with a barrier of under 15 meV between them count as one. Where two bands cross, the interpolation can make the crossing look like a valley.", "The sums count the calculated bands' states within 1.2 eV of the band edges, with BoltzTraP2's limit on the Fermi function's argument (fd._FD_XMAX) set to 60. For the second set, our script finds the mean squared velocity at each energy in bins of 0.005 meV, on up to eight randomly shifted k-meshes.", "BoltzTraP2 interpolated the bands from 501 k-points that symmetry leaves distinct, and misses further points near the edges by about 1 meV. The crystal's lattice planes lie up to 10.9 Å apart, so each k-point near a band edge was put on a line of 12 across the zone, at right angles to those planes. As a check, the sums were repeated with lines of half as many, and with a Fourier series that is smoother from one line to the next, each time with other random shifts. That changes the given tables of Seebeck coefficients and conductivities by 2% or less, with a coefficient's size taken as at least 86 μV/K and at most 500.", "The remaining notes are on the crystal's structure and ground state.", "Its volume ends 7% smaller than in the measured structure from which it began. The calculation leaves out thermal and zero-point expansion."]}, "run_times": {"this_property": ["r²SCAN single point (48 atoms, 18 k-points): 17 s on 4 vCPUs (AMD EPYC).", "r²SCAN single point (48 atoms, 90 k-points): 19 s on 16 vCPUs (AMD EPYC).", "r²SCAN single point with band energies, 2 runs (48 atoms, 18 k-points): 11 s (bands at 26 k-points) and 19 s (bands at 73 k-points) on 16 vCPUs (AMD EPYC).", "r²SCAN+SOC single point with band energies, 3 runs (48 atoms, 18 k-points): from 28 s (bands at 20 k-points) to 4.4 min (bands at 178 k-points) on 16 vCPUs (Intel Xeon), summing to 5.6 min.", "r²SCAN+SOC single point with band energies, 2 runs (48 atoms, 18 k-points): 3.4 min (bands at 156 k-points) and 6.0 min (bands at 155 k-points) on 16 vCPUs (Intel Xeon).", "BoltzTraP2, band interpolation and Boltzmann transport, 3 runs (48 atoms, 14 bands): from 14 s (297 irreducible k-points) to 16 s (501 irreducible k-points) on 4 vCPUs (AMD EPYC), summing to 44 s.", "BoltzTraP2, band interpolation and search for valleys (48 atoms, 14 bands, 196 irreducible k-points): 2 s on 4 vCPUs (Intel Xeon).", "Together these used 4.3 vCPU-hours."]}}